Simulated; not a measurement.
{"formula": "V2W3Mo2", "space_group": "C2/m", "property": "Bader charges", "method": {"name": "r²SCAN, with Bader's analysis of the density", "program": "our DFT code", "known_error": "In our tests on over 100 crystals, our DFT code's and VASP's mean charges of an element differed by 0.01 e in the median, and by about 0.3 e at most, in perchlorates, where our DFT code's match a calculation with all the electrons."}, "notes": ["Sites are numbered by element in the order of the structure's list, and are given only where an element's atoms differ by 0.05 e or more.", "A Bader charge is not an oxidation state: in a salt it's usually smaller, and in an alloy it also counts how the atoms share the space.", "Our own script averages the atoms' charges, and gives any maximum of the density on a bond between two like atoms of a non-metal or metalloid to those atoms.", "Electrons between the atoms, as in an electride, count as an atom's unless the density has a maximum there.", "The values leave out spin–orbit coupling."], "values": {"mean_charges_e": {"V": 0.75, "W": -0.4, "Mo": -0.15}, "charges_of_unlike_sites_e": {"W1": -0.44, "W2": -0.38}, "mean_basin_volumes_Å3": {"V": 10.6, "W": 17.5, "Mo": 15.8}}, "structure": {"cell": {"a": 9.306, "b": 4.411, "c": 5.156, "beta": 95.67}, "sites": [["V", "4i", 0.2857, 0, 0.1385], ["W", "2a", 0, 0, 0], ["W", "4i", 0.1455, 0, 0.5729], ["Mo", "4i", 0.4281, 0, 0.7153]], "relaxed_in": "r²SCAN", "starting_structure": "a calculated one from the Alexandria database"}, "ground_state": {"method": "r²SCAN", "program": "our DFT code", "energy_above_hull_meV_per_atom": 15, "magnetic_order": "none"}, "run_times": {"this_property": ["Our DFT code, r²SCAN single point with Bader charges (7 atoms, 972 k-points): 19 s on 16 vCPUs (AMD EPYC)."]}}